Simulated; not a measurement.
{"step": "MoO(N(CH3)2)* → MoO* + N(CH3)2*", "face": "Mo(111)", "about": "Part of a network of reactions for the thermal atomic layer deposition of Mo on itself. The slab was cut from the crystal at rev-vdW-DF2's lattice (a = 3.149 Å), and is 9.7 Å thick, with its lowest 50% of atoms held. In rev-vdW-DF2 its surface energy is 8% above that of the lowest face that was tried, (110). In rev-vdW-DF2's tests of this slab with Cl, CO and an adatom, a finer k-mesh than the energies' moved an energy of adsorption by up to 0.03 eV (1.5%), a wider cell (where the site was the same) by 0.010 eV (0.6%), and more held layers by 0.06 eV (3.7%), where the percentages are of those energies' mean size.", "method": "Plane-wave PAW DFT in our DFT code. rev-vdW-DF2 made the structures and vibrations, from starts that learned potentials proposed, and r²SCAN+rVV10, optB88-vdW and RPBE are single points on those structures. optB88-vdW is close kin to rev-vdW-DF2, so their agreement shows little, and RPBE has no dispersion, so it binds large fragments too weakly. A star marks what is adsorbed. Each fragment is alone in its cell on a clean face, where a film that grows is crowded and rough. Energies are electronic, with no zero-point energy unless they say so. The slab is Mo84, with its lowest 42 atoms held, in a cell of 1.20 nm² by 27.5 Å, with a dipole correction. Its k-mesh is 2×2 shifted for structures and 3×3 shifted for energies, which are extrapolated from a Gaussian smearing of 0.2 eV. Each energy had a search for lower electronic states. rev-vdW-DF2's also tested for a magnet, and the other methods have spin only where it found one. Wavenumbers are with the slab held still, so by the reduced mass the stretch of a bond to one of its atoms is too low, by up to about half where that atom is much the lighter. Reactants and products are each at their lowest found, and apart, from runs that aren't among those timed here. Atoms count as bonded within 1.22 times the sum of their covalent radii plus 0.1 Å, and hollows of different stacking aren't told apart.", "search": "The learned potential PET-MAD began 18 scans and 40 guesses with the bonds half made, and refined the lowest, which it also tried at 24 other places. Another learned potential climbed from 32 copies of the lowest tops. DFT tried 2 of the lowest paths, and a lower one may exist. Moves between sites and conformers are taken to be faster than the step. One calculator jumped between all these structures, which is the likely cause of any warning on its trajectory's energy.", "known_errors": ["Against 15 barriers of small molecules on Ru, Rh, Ir and NiAl, derived from measurements (three are those of functionals that match molecular beams, one of them RPBE), the mean absolute error was 0.41 eV (46% of the mean size) in rev-vdW-DF2, 0.50 (55%) in r²SCAN+rVV10, 0.35 (39%) in optB88-vdW and 0.16 (18%) in RPBE. On average rev-vdW-DF2 put the 7 from the gas 0.56 eV (77%) too low, the 5 splittings on the surface 0.29 eV (31%) too low and the 3 recombinations 0.28 eV (22%) too high. In rev-vdW-DF2, 29 differences between them of over 0.2 eV (0.87 on average) were 58% off, and 86% had the right sign. So rev-vdW-DF2 missed our pass mark (0.2 eV and 25%, with differences under 50% off and 85% right in sign). RPBE met it. Trends between faces are barely tested. No measured case had a halogen, a precursor or a large ligand, or was on Mo or a silicide.", "In all 26 whole reactions that were checked against tabulated enthalpies (of metal halides, carbonyls and RuO₄), all four methods put the way from the gaseous precursor to the film too far uphill, by a mean 1.6 to 1.9 eV a molecule (47% to 57% of the mean size). Their spread doesn't show this error, and how it's shared among the steps is unknown.", "A random 162 steps were searched again on PET-MAD alone, about three times as hard and from another seed. In rev-vdW-DF2 its top was over 0.1 eV lower (about 14% of a typical barrier) in 24, and that much higher in 11. Only 10 of the lower ones were converged saddles that lead to the products, and those were at most 0.5 eV lower.", "As a test of the program alone, VASP made r²SCAN+rVV10 single points on the same structures for 1099 steps of smaller fragments without spin. Its barriers differed from our DFT code's by a mean 0.004 eV (0.6% of their mean size), and by at most 0.03."], "outcome": "The top is a saddle that was converged on DFT's forces, with a negative curvature along its mode. DFT relaxations from its two sides gave the structures before and after it. Those could stop at 0.05 eV/Å, so either may be a shelf and no true minimum.", "top_above_the_reactants_eV": {"rev-vdW-DF2": 0.65, "r²SCAN+rVV10": 0.75, "optB88-vdW": 0.62, "RPBE": 0.44, "range": "0.31 eV, 50% of their mean size (0.13 eV without RPBE)"}, "reaction_energy_eV": {"rev-vdW-DF2": 0.31, "r²SCAN+rVV10": 0.29, "optB88-vdW": 0.32, "RPBE": 0.34, "range": "0.05 eV, 16% of their mean size (0.03 eV without RPBE)", "signs": "agree"}, "rates": {"about": "By transition-state theory, at kT/h over the highest in free energy of the top and the two sides, with no tunnelling, diffusion or count of equivalent paths. Where two fragments meet, a constant is per site, and is to be multiplied by both coverages. The adsorbate's atoms vibrate harmonically on a rigid slab, with imaginary modes and those under 50 cm⁻¹ raised to that, which understates the entropy of what is loosely bound.", "°C": [200, 300, 400], "forward": {"rev-vdW-DF2_zero_point_change_to_the_top_eV": -0.03, "rev-vdW-DF2_prefactor_over_the_top_at_300_°C_per_s": "1.7e+13", "log10_rate_constant_per_s": {"rev-vdW-DF2": [6.6, 7.8, 8.6], "r²SCAN+rVV10": [5.6, 7.0, 7.9], "optB88-vdW": [6.9, 8.0, 8.8], "RPBE": [8.8, 9.6, 10.2], "range": [3.2, 2.6, 2.3], "range_without_RPBE": [1.3, 1.0, 0.9]}}, "backward": {"rev-vdW-DF2_zero_point_change_to_the_top_eV": 0.01, "rev-vdW-DF2_prefactor_over_the_top_at_300_°C_per_s": "9.9e+12", "log10_rate_constant_per_s": {"rev-vdW-DF2": [9.2, 9.9, 10.4], "r²SCAN+rVV10": [8.1, 9.0, 9.6], "optB88-vdW": [9.7, 10.3, 10.7], "RPBE": [11.8, 12.0, 12.2], "range": [3.7, 3.0, 2.6], "range_without_RPBE": [1.6, 1.3, 1.1]}}}, "in_rev-vdW-DF2": {"apart": {"MoO(N(CH3)2)*": "Mo to 7 Mo; N to 1 Mo; O to 2 Mo", "MoO*": "Mo to 7 Mo; O to 1 Mo", "N(CH3)2*": "N to 2 Mo"}, "along_the_path": {"before": {"eV_against_the_top_on_the_structures_mesh": -0.51, "parting_Mo1–N6_Å": 2.15, "bonded": "Mo to 7 Mo; N to 1 Mo; O to 1 Mo"}, "top": {"eV_against_the_top_on_the_structures_mesh": 0.0, "parting_Mo1–N6_Å": 3.71, "bonded": "Mo to 7 Mo; N to 1 Mo; O to 1 Mo"}, "after": {"eV_against_the_top_on_the_structures_mesh": -0.54, "parting_Mo1–N6_Å": 4.38, "bonded": "Mo to 7 Mo; N to 2 Mo; O to 1 Mo"}}, "at_the_top": {"bonds_to_the_slab_Å": {"Mo1–Mo(s)": [2.51, 2.66, 2.68, 2.69, 3.02, 3.02, 3.08], "N6–Mo(s)": [2.0], "O11–Mo(s)": [1.94]}, "own_bonds_Å": {"C2–N6": 1.46, "N6–C7": 1.46, "Mo1–O11": 1.94}, "bader_charge_e": -1.03, "bader_charges_e": {"Mo1": 0.42, "C2": 0.32, "N6": -1.08, "C7": 0.32, "O11": -1.02}, "work_function_eV": {"clean": 4.27, "with_it": 4.19}, "d_band_centre_of_the_bonded_atoms_when_clean_eV": -0.17, "largest_move_of_a_slab_atom_Å": 0.26, "wavenumbers_cm-1": "35i 51 69 115 141 147 171 178 194 209 262 300 363 503 615 921 1017 1041 1092 1121 1213 1369 1390 1406 1418 1422 1435 2843 2844 2910 2913 3001 3008", "structure_Å": "Mo1 0.00 0.00 0.94; C2 -1.74 -3.71 2.71; H3 -0.87 -4.08 2.15; H4 -1.41 -3.37 3.71; H5 -2.44 -4.56 2.86; N6 -2.39 -2.63 1.99; C7 -3.55 -2.13 2.73; H8 -3.23 -1.76 3.73; H9 -4.29 -2.93 2.88; H10 -4.03 -1.30 2.18; O11 1.66 -0.31 1.89; Mo(s) -0.03 -0.03 -1.57; Mo(s) 0.76 -2.43 -0.69; Mo(s) 1.64 1.93 -0.71; Mo(s) -2.59 0.44 -0.67; Mo(s) 2.53 -0.50 0.17; Mo(s) -1.74 -1.89 0.25; Mo(s) -0.92 2.37 0.07"}}, "run_times": ["a search for a fragment's poses with the learned potential PET-MAD (95 atoms): 669 s on 16 vCPUs (AMD EPYC).", "a search for a step's saddles with the learned potential PET-MAD (95 atoms): 553 s on 16 vCPUs (AMD EPYC).", "rev-vdW-DF2 search for a saddle and its ends in our DFT code, with the learned potential PET-MAD choosing the steps, 2 runs (95 atoms): 768 to 1,274 s each on 16 vCPUs (Intel Xeon).", "rev-vdW-DF2 relaxation of a slab in our DFT code (84 atoms): 71 s on 16 vCPUs (Intel Xeon).", "rev-vdW-DF2 single point on a slab in our DFT code, with a search for lower electronic states, 3 runs (84 to 95 atoms): 73 to 595 s each on 16 vCPUs (AMD EPYC, Intel Xeon).", "r²SCAN+rVV10 single point on a slab in our DFT code, with a search for lower electronic states, 2 runs (84 to 95 atoms): 220 to 236 s each on 16 vCPUs (AMD EPYC).", "optB88-vdW single point on a slab in our DFT code, with a search for lower electronic states, 2 runs (84 to 95 atoms): 70 to 416 s each on 16 vCPUs (AMD EPYC, Intel Xeon).", "RPBE single point on a slab in our DFT code, with a search for lower electronic states, 2 runs (84 to 95 atoms): 80 to 238 s each on 16 vCPUs (AMD EPYC, Intel Xeon).", "searches for saddles and their ends with a learned potential, and not DFT (95 atoms): 28 s on one shared H100.", "rev-vdW-DF2 force constants of an adsorbate by finite differences in our DFT code, 2 runs (95 atoms): 717 to 977 s each on 16 vCPUs (AMD EPYC)."]}